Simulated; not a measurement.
{"material": "amorphous SiO₂/largely crystalline HfO₂ with an oxide layer of 50% Gd and 50% P", "family": "dipole layers between amorphous silica and largely crystalline hafnia", "design": {"dopant": "P", "codopant": "Gd", "share": 50}, "added_cations_1e14_per_cm2": {"Gd": 3.63, "P": 3.63}, "method": "Learned potentials made this structure. NEP89 quenched the two films, and PET-MAD relaxed them, and then, with every mass set to 25 u, melted the middle of the stack at 5000 K, held it at 3200 K for 4.5 ps, cooled it to 1400 K in 9 ps and then to 100 K, and relaxed it. r²SCAN in VASP at 420 eV (PAW, Γ point, dipole correction) then relaxed it for up to 12 steps, towards 0.12 eV/Å. Atoms tagged 0 stayed where the potentials put them, and those tagged 2 moved as one body. A threshold shift is the vacuum step of a blank, which is the same stack with a layer of HfO₂, less this stack's. The learned potential is poor for open 4f shells, so it melted Y in place of Gd, and only the DFT relaxation tells the two apart. There Gd is trivalent, with its 4f electrons held in the core, so their levels are left out of the gap. In trials with P alone, no chain of bonds joined the silica to the hafnia in 3 of 16 cells. The shift of such a cell is that of two separate faces with the oxide between them, and not of a bonded gate stack. Our DFT code has no PAW file of Eu, Gd or Yb with 4f in the core, so VASP calculated these cells. The undoped ones are our DFT code's.", "check_against_measurements": "This method missed its check: for six elements, differences between mean shifts were 0.32 V off, where 0.25 was allowed and predicting no change gives 0.44. That supports a large change's direction, and not its size. The other quantities are unchecked. Measured with Gd alone, in other stacks: about −0.35 V from a cap of unknown dose, though +0.11 V without the gate's silicon overlayer (Caraveo-Frescas et al., Applied Physics Letters, 2012). No measured shift was compared for P.", "limits": "There is no silicon channel, gate metal or fixed charge, and the layer was put at the interface by hand. The potentials have no explicit long-range electrostatics. PET-MAD's energies favour large dipoles more than r²SCAN's do, so it probably exaggerates differences between layers. The slab's free faces can set its gap. The melt's height is fixed by an assumed volume for each oxide, which the added thickness mostly repeats.", "note": "This is one small glass. Its step scatters from glass to glass by 0.6 to 1.2 V, depending on the layer, so only the mean of many is a prediction. A state's shares are of its weight inside VASP's PAW spheres, and another division would give other shares.", "zero_of_the_shifts": "The blank only adds HfO₂ to HfO₂, which should shift nothing, yet its vacuum step lies 0.26 ± 0.05 V from that of the stack with no layer, for an unknown cause. So the zero of these shifts is unsure by about that much, and those from the blank were mostly more negative than the measured ones.", "threshold_shift_of_all_cells_V": {"mean": -0.364, "standard_error": 0.089, "cells": 127, "mean_from_the_stack_with_no_layer": -0.092}, "r2SCAN": {"vacuum_step_hafnia_less_silica_eV": 0.791, "slab_gap_eV": 3.003, "highest_filled_state_shares": {"Si": 0.0, "O": 0.94, "Hf": 0.06, "Gd": 0.0, "P": 0.0}, "lowest_empty_state_shares": {"Si": 0.49, "O": 0.49, "Hf": 0.01, "Gd": 0.01, "P": 0.0}, "threshold_shift_V": -2.319, "largest_force_left_eV_per_angstrom": 0.145, "dopants": {"Gd": {"effective_coordination_number": 5.74, "oxygen_bond_angstrom": 2.32, "share_of_its_oxygens_on_Si": 0.0, "share_of_its_oxygens_on_Hf": 0.67}, "P": {"effective_coordination_number": 3.97, "oxygen_bond_angstrom": 1.538, "share_of_its_oxygens_on_Si": 0.0, "share_of_its_oxygens_on_Hf": 0.62}}, "Si_O_Si_bridges": 45, "oxygens_on_one_Si": 5, "O_O_bonds": 0}, "structure_from_the_learned_potentials": {"cell_angstrom": [10.5, 10.5, 30.0], "elements": "Si O O O O O O O O O Si O Si O O Si Si Si O O O O Si O O O O O Si O O Si O O O Si Si O O O O O O O O Si O Si O O Si Si Si O Si Si Si Si O O Si O O Si O O O Si O O Si O O O Hf Hf Hf O O Hf Hf O O O O Hf O O O Hf O O Hf O O O Hf O O Hf Hf Hf O Hf O O O O Hf O Hf O O O Hf Hf O O O O Hf O Hf O Hf O O O O Hf O O O O O O O Hf O O O O Hf Hf O O O Gd O P O O O P O O P Gd O O Gd O O Gd O O P O", "tags": "101111111000101100001001001001001111110001001000101111111000110011000111211211111111222211121212121221211221222221112122212122121222112111211222111111111111111111111111", "positions_angstrom": [[6.684, 4.413, 11.816], [1.604, 3.578, 8.688], [8.87, 1.68, 9.742], [1.478, 5.001, 11.035], [7.432, 5.813, 12.229], [8.118, 9.66, 9.842], [7.234, 0.738, 11.646], [5.927, 4.749, 10.394], [5.494, 9.487, 10.639], [5.848, 6.997, 9.051], [1.526, 3.075, 7.155], [8.261, 9.441, 5.424], [8.363, 1.856, 11.273], [1.726, 1.472, 7.09], [7.364, 8.427, 11.956], [0.484, 8.217, 11.731], [8.939, 3.014, 6.07], [4.393, 4.19, 7.097], [9.164, 0.213, 7.547], [5.529, 4.785, 6.039], [3.963, 1.045, 10.334], [5.599, 0.946, 6.252], [9.341, 0.075, 5.929], [0.656, 9.825, 12.224], [7.541, 5.536, 7.608], [2.897, 3.779, 6.492], [3.679, 1.716, 12.942], [0.413, 10.182, 5.668], [8.28, 0.438, 8.867], [1.793, 7.404, 12.194], [4.138, 5.215, 8.33], [7.196, 8.347, 6.056], [9.668, 7.395, 12.154], [5.736, 0.294, 14.298], [0.685, 0.324, 9.893], [0.519, 0.765, 11.436], [1.399, 9.409, 9.477], [5.709, 3.673, 12.837], [1.435, 9.415, 7.908], [3.192, 10.084, 6.019], [8.231, 4.339, 5.367], [9.766, 1.553, 12.104], [5.116, 2.912, 7.793], [6.744, 0.899, 8.582], [8.276, 6.816, 9.92], [7.1, 5.345, 6.049], [7.702, 2.66, 7.094], [7.386, 6.855, 8.552], [2.884, 9.233, 10.102], [7.171, 6.848, 5.368], [1.939, 3.671, 10.26], [4.91, 5.788, 9.668], [3.41, 2.026, 11.448], [7.92, 3.349, 11.561], [4.253, 10.051, 9.82], [8.18, 7.072, 11.546], [7.025, 9.716, 11.069], [1.708, 10.411, 6.651], [7.702, 8.119, 7.586], [9.097, 1.572, 5.278], [2.56, 6.033, 11.822], [4.422, 6.645, 15.147], [4.488, 10.1, 8.248], [6.295, 1.896, 7.391], [0.49, 8.246, 10.1], [1.641, 2.127, 11.275], [5.653, 8.899, 6.074], [4.717, 10.113, 6.639], [10.487, 3.394, 6.581], [3.49, 3.472, 10.688], [3.413, 5.457, 14.835], [3.793, 6.28, 10.775], [4.732, 5.946, 24.721], [1.271, 7.374, 18.554], [3.275, 3.451, 16.953], [6.171, 9.449, 23.195], [3.794, 0.117, 17.596], [2.106, 1.62, 17.011], [8.88, 4.519, 14.606], [7.411, 0.467, 20.426], [2.383, 7.511, 20.601], [6.034, 7.115, 18.198], [6.132, 2.14, 21.041], [1.114, 5.983, 21.127], [2.29, 5.948, 24.67], [0.92, 2.448, 23.19], [9.983, 9.447, 24.721], [5.056, 0.698, 22.904], [2.194, 4.181, 18.458], [5.144, 2.336, 14.298], [1.235, 9.264, 21.09], [10.305, 7.698, 22.907], [5.968, 7.874, 19.993], [5.057, 7.696, 22.908], [7.142, 0.414, 16.437], [10.306, 4.198, 22.905], [0.793, 0.578, 20.317], [2.29, 2.448, 24.663], [6.079, 6.084, 20.972], [8.836, 4.196, 24.298], [6.174, 2.447, 23.2], [1.977, 4.251, 20.499], [9.983, 5.947, 24.721], [5.799, 7.513, 16.296], [4.059, 3.95, 15.083], [5.056, 4.196, 22.907], [2.332, 0.695, 22.708], [6.802, 2.681, 15.207], [0.921, 5.948, 23.195], [2.29, 9.451, 24.668], [3.584, 4.195, 24.296], [7.541, 2.45, 24.677], [7.584, 4.193, 22.714], [5.86, 9.743, 21.128], [5.287, 4.345, 20.15], [0.73, 5.408, 17.613], [7.584, 0.703, 22.714], [0.966, 2.514, 21.069], [7.583, 7.697, 22.714], [4.731, 9.446, 24.719], [3.584, 0.696, 24.293], [9.328, 0.911, 20.63], [6.17, 5.946, 23.197], [2.332, 5.328, 16.078], [3.585, 7.696, 24.297], [7.541, 9.451, 24.668], [3.51, 5.644, 20.33], [2.334, 4.199, 22.709], [4.824, 9.175, 16.843], [8.835, 7.697, 24.297], [9.984, 2.446, 24.718], [10.305, 0.697, 22.903], [2.743, 0.532, 19.502], [0.24, 1.956, 18.646], [4.732, 2.445, 24.722], [7.048, 3.946, 19.337], [0.515, 3.403, 16.549], [4.31, 1.022, 20.713], [7.541, 5.948, 24.67], [4.029, 8.334, 19.926], [10.409, 4.721, 19.235], [2.333, 7.697, 22.713], [0.921, 9.448, 23.193], [8.836, 0.697, 24.298], [7.946, 1.42, 18.683], [2.938, 5.421, 13.269], [5.229, 0.794, 18.937], [8.883, 2.366, 14.974], [4.463, 1.756, 16.413], [0.905, 8.727, 17.773], [9.597, 5.862, 16.598], [2.183, 9.307, 17.223], [7.169, 5.871, 15.96], [7.019, 10.316, 14.993], [7.06, 8.779, 15.24], [8.264, 0.301, 14.253], [8.438, 5.035, 15.982], [6.475, 2.516, 17.504], [0.245, 9.751, 18.752], [10.15, 1.079, 16.394], [8.72, 9.958, 17.64], [8.346, 3.742, 16.888], [7.598, 9.2, 19.368], [9.009, 3.192, 19.755], [3.734, 2.954, 20.625], [4.771, 3.893, 18.132], [0.604, 1.997, 17.172], [10.29, 8.46, 16.793]]}, "structure_after_r2SCAN": {"cell_angstrom": [10.5, 10.5, 30.0], "elements": "Si O O O O O O O O O Si O Si O O Si Si Si O O O O Si O O O O O Si O O Si O O O Si Si O O O O O O O O Si O Si O O Si Si Si O Si Si Si Si O O Si O O Si O O O Si O O Si O O O Hf Hf Hf O O Hf Hf O O O O Hf O O O Hf O O Hf O O O Hf O O Hf Hf Hf O Hf O O O O Hf O Hf O O O Hf Hf O O O O Hf O Hf O Hf O O O O Hf O O O O O O O Hf O O O O Hf Hf O O O Gd O P O O O P O O P Gd O O Gd O O Gd O O P O", "tags": "101111111000101100001001001001001111110001001000101111111000110011000111211211111111222211121212121221211221222221112122212122121222112111211222111111111111111111111111", "positions_angstrom": [[6.749, 4.413, 11.699], [1.604, 3.578, 8.688], [8.917, 1.69, 9.677], [1.576, 4.989, 11.062], [7.44, 5.823, 12.175], [8.156, 9.661, 9.838], [7.318, 0.79, 11.592], [6.012, 4.752, 10.268], [5.563, 9.503, 10.629], [5.848, 6.997, 9.051], [1.526, 3.075, 7.155], [8.261, 9.441, 5.424], [8.453, 1.906, 11.216], [1.726, 1.472, 7.09], [7.416, 8.448, 11.968], [0.54, 8.23, 11.745], [8.939, 3.014, 6.07], [4.393, 4.19, 7.097], [9.164, 0.213, 7.547], [5.529, 4.785, 6.039], [4.092, 1.087, 10.321], [5.599, 0.946, 6.252], [9.341, 0.075, 5.929], [0.727, 9.857, 12.195], [7.541, 5.536, 7.608], [2.897, 3.779, 6.492], [3.861, 1.716, 12.94], [0.413, 10.182, 5.668], [8.28, 0.438, 8.867], [1.841, 7.401, 12.2], [4.138, 5.215, 8.33], [7.196, 8.347, 6.056], [9.71, 7.412, 12.132], [6.189, 0.262, 14.179], [0.76, 0.371, 9.871], [0.634, 0.805, 11.419], [1.447, 9.433, 9.483], [5.722, 3.609, 12.593], [1.435, 9.415, 7.908], [3.192, 10.084, 6.019], [8.231, 4.339, 5.367], [9.897, 1.677, 12.002], [5.116, 2.912, 7.793], [6.744, 0.899, 8.582], [8.298, 6.84, 9.902], [7.1, 5.345, 6.049], [7.702, 2.66, 7.094], [7.386, 6.855, 8.552], [2.932, 9.288, 10.117], [7.171, 6.848, 5.368], [2.015, 3.669, 10.258], [4.929, 5.784, 9.652], [3.588, 2.082, 11.454], [8.026, 3.413, 11.431], [4.314, 10.079, 9.832], [8.221, 7.087, 11.54], [7.085, 9.742, 11.087], [1.708, 10.411, 6.651], [7.702, 8.119, 7.586], [9.097, 1.572, 5.278], [2.646, 6.049, 11.835], [4.877, 6.702, 14.992], [4.488, 10.1, 8.248], [6.295, 1.896, 7.391], [0.553, 8.264, 10.109], [1.786, 2.133, 11.288], [5.653, 8.899, 6.074], [4.717, 10.113, 6.639], [10.487, 3.394, 6.581], [3.585, 3.497, 10.623], [3.841, 5.515, 14.743], [3.843, 6.308, 10.747], [5.348, 5.907, 24.463], [1.794, 7.394, 18.333], [3.755, 3.534, 16.834], [6.787, 9.41, 22.936], [4.31, 0.176, 17.409], [2.589, 1.718, 16.819], [9.392, 4.639, 14.265], [7.981, 0.414, 20.158], [2.923, 7.493, 20.355], [6.496, 7.096, 17.947], [6.736, 2.096, 20.814], [1.716, 5.92, 20.865], [2.906, 5.909, 24.412], [1.536, 2.409, 22.931], [10.598, 9.409, 24.463], [5.672, 0.66, 22.645], [2.594, 4.193, 18.302], [5.47, 2.297, 14.191], [1.818, 9.232, 20.826], [10.921, 7.659, 22.648], [6.516, 7.853, 19.753], [5.673, 7.658, 22.65], [7.817, 0.72, 16.108], [10.922, 4.16, 22.647], [1.33, 0.551, 20.07], [2.906, 2.409, 24.404], [6.67, 6.072, 20.735], [9.452, 4.157, 24.04], [6.789, 2.409, 22.941], [2.641, 4.196, 20.326], [10.598, 5.908, 24.463], [6.293, 7.592, 16.095], [4.502, 4.01, 14.952], [5.672, 4.158, 22.649], [2.948, 0.656, 22.449], [7.223, 2.77, 14.699], [1.537, 5.91, 22.937], [2.906, 9.412, 24.41], [4.2, 4.156, 24.037], [8.157, 2.412, 24.419], [8.2, 4.154, 22.456], [6.425, 9.704, 20.871], [5.852, 4.334, 19.984], [1.118, 5.418, 17.461], [8.2, 0.664, 22.456], [1.525, 2.487, 20.832], [8.199, 7.658, 22.455], [5.347, 9.408, 24.46], [4.2, 0.657, 24.035], [9.89, 0.782, 20.392], [6.786, 5.908, 22.939], [2.814, 5.374, 16.015], [4.201, 7.657, 24.038], [8.157, 9.412, 24.41], [4.12, 5.591, 20.113], [2.95, 4.16, 22.45], [5.383, 9.277, 16.641], [9.451, 7.658, 24.039], [10.6, 2.407, 24.46], [10.921, 0.658, 22.645], [3.302, 0.532, 19.3], [0.729, 1.964, 18.461], [5.347, 2.406, 24.463], [7.582, 3.945, 19.128], [0.903, 3.453, 16.389], [4.891, 0.984, 20.498], [8.157, 5.91, 24.412], [4.579, 8.291, 19.704], [10.689, 4.777, 18.982], [2.949, 7.658, 22.454], [1.537, 9.409, 22.935], [9.452, 0.658, 24.039], [8.47, 1.436, 18.498], [3.184, 5.49, 13.242], [5.76, 0.81, 18.708], [9.341, 2.434, 14.721], [4.955, 1.826, 16.228], [1.465, 8.738, 17.534], [10.1, 5.928, 16.294], [2.757, 9.334, 17.04], [7.717, 6.095, 15.576], [7.548, 10.415, 14.791], [7.691, 8.939, 15.275], [8.714, 0.294, 13.898], [8.932, 5.183, 15.621], [7.024, 2.611, 17.317], [0.775, 9.757, 18.491], [10.666, 1.114, 16.176], [9.235, 9.932, 17.313], [8.693, 3.894, 16.477], [8.11, 9.169, 19.066], [9.51, 3.218, 19.809], [4.326, 2.904, 20.432], [5.251, 3.919, 17.999], [1.073, 2.047, 16.988], [10.903, 8.486, 16.5]]}, "run_times": ["melt and quench of 2 cells with the learned potential PET-MAD, 64 runs (168 atoms): 2,026 to 5,715 s each on 4 vCPUs (AMD EPYC, Intel Xeon).", "r²SCAN relaxation in VASP, 127 runs (168 atoms): 1,042 to 12,945 s each on 16 vCPUs (AMD EPYC, Intel Xeon).", "HSE06 single point in VASP, 4 runs (168 atoms): 2,112 to 3,821 s each on 16 vCPUs (AMD EPYC)."]}